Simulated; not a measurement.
{"defect": "a dangling bond on Si, backed by two Si and one O", "passivant": "F", "place": "0.6 Å into the Si from interface 2, the lower (001) face of Si under HfSiO₄", "stack": "HfSiO₄ on Si(001)", "series": ["one dangling bond's passivants (at H120, a dangling bond on Si, backed by two Si and one O) in a stack of HfSiO₄ on Si(001), by the passivant", "F on the dangling bonds in a stack of HfSiO₄ on Si(001)"], "model": "The clean cell has 234 atoms and is 10.9 × 10.9 Å in the plane. It repeats 17 Å of Si and 16 Å of amorphous HfSiO₄, with no vacuum. The cell is a periodic stack of 17 Å of Si(001), at its own r²SCAN lattice in the plane, and 16 Å of amorphous HfSiO₄, of about 5.5 g/cm³. The channel's two faces have 24 Si–O and 4 Si–H bonds, and 2 Si–Si between their own atoms. The film has just enough oxygen to close every shell. The learned potentials NEP89 and PET-MAD melted the film and cooled it over about 160 ps, with restraints that kept the faces' chosen bonds, the layers and a small dipole, and kept it from crystallising. It was chosen from several such quenches for a clean gap and a weak field in the channel, in r²SCAN. r²SCAN made and undid 24 defects in it, to let it settle, and relaxed its atoms and its period. A real interface has many local structures, and this is only one model.", "method": "Plane-wave PAW DFT in our DFT code, with waves that fade out about a cutoff of 510 eV and end at 561, the one k-point (¼, ¼, ¼) and 0.01 eV of Gaussian smearing. The meta-GGA r²SCAN and the screened hybrid HSE06 each relaxed all the atoms, at a fixed lattice. The learned potential PET-MAD, which knows no charge, relaxed 11 starts of the bare defect and 40 with the passivant, and proposed their forms. Rough neutral single points, and then the relaxed states' orbitals, suggested which charges could be stable with the Fermi level between about -1.6 and 2.6 eV on HSE06's scale below. No charge past ±4 was tried, nor past ±2 in a cell that differs from the clean one only by an O atom or an added H. r²SCAN relaxed the likeliest forms, and any that were built by rule, with the charge +1, 0 or −1 when bare and 0 with the passivant. In each charge that the passivated one held, it also relaxed any new form among the lowest two that another learned potential found from those forms and 32 or more distortions. For the passivated defect that search had two rounds, whose starts and forms are counted together, repeats included. The second had more and other distortions, and handed up to twice as many forms to r²SCAN. HSE06 relaxed the lowest of them, and further starts. Each charge's lowest state was then solved again with a free spin and a search for lower electronic states. A charge counts only if it stays at the defect, and its periodic images are removed by this study's own solution of Komsa and Pasquarello's model for layered dielectrics. The single points are only of the charges that HSE06 holds. So small a cell can't show a shallow level. A layer's band edges are calculated apart, in the same functional on a k-mesh, and lined up by the potential at its inner atoms. They are the bulk material's, and lack a thin layer's confinement, though a monolayer's are those of the lone sheet. A crystal's have r²SCAN's shift from spin–orbit coupling, which nothing else has, and a glass's lie in the tails of its bands. No energy has vibrations or temperature.", "known_errors": "Against 10 measured activation energies of H₂'s reaction with dangling bonds and of the H's loss, with zero-point terms, HSE06 was 0.35 eV off on average (16% of their size). That missed our marks, but beat predicting no change between like cases. The others' mean misses were: HISS 0.36 eV (17%), r²SCAN 0.39 eV (18%). At the Si and Ge of a channel, its barriers counted from H₂ in the gas were on average 0.33 eV too low (21%), and its energies to free an H atom 0.48 eV too high (18%). Some of the measured barriers count from H₂ dissolved in the oxide, which could move that first error by 0.1 eV (6%) either way. Those are all in Si, SiGe, SiC or SiO₂, and no other material's, passivant's or step's energy was checked. r²SCAN's anharmonic X–H stretches were on average 2.6% from 12 measured ones, some of them on free surfaces. That failed our check, as it did no better between like cases than predicting no change. Against 10 measured levels of dangling bonds at Si and SiC under SiO₂, HSE06 was 0.58 eV off on average (28% of the gap). That failed our check, as it did no better between like cases than predicting no change. On Si its +1/0 levels were on average 0.31 eV too low (28%), and its 0/−1 levels 0.13 eV too high (12%). On SiC those of a C adatom over a second-layer C, which may not be the measured centre, were 2.01 eV too high (62%). Against 46 measured levels of main-group defects in bulk crystals, placed in the middle of such stacks' channels, HSE06 gave a value for 43, and was 0.13 eV off on average (7% of the gap). That missed our marks, but beat predicting no change between like cases. Against 24 measured levels of transition metals placed likewise, HSE06 was 0.18 eV off on average (13% of the gap). That passed our check. Against 9 measured levels in insulators, which are less surely assigned, HSE06 gave a value for 7, and was 0.54 eV off on average (8% of the insulator's calculated gap), mostly too low. That missed our marks, but beat predicting no change between like cases. Against 36 measured valence offsets at insulators, HSE06 was 0.73 eV off on average (36% of their size), mostly too low. That missed our marks, but beat predicting no change between like cases. HSE06's isotropic hyperfine couplings were a median of 22% from 9 measured ones. That missed our marks, but beat predicting no change between like cases. A 4×4 k-mesh moved r²SCAN's formation energies of seven defects by up to 0.03 eV (about 1%) in a stack on Si that is 12 Å wide, and a Si vacancy's by 0.18 eV (about 5%) in one of 11 Å. The search for forms had one round unless the method says two, and it can miss a lower one, above all in a glass. After one round, a harder search put some charge over 0.1 eV lower in r²SCAN in 18 of 70 random defects, by 0.55 eV on average (19% of those formation energies) and up to 1.3. After two, a third round did so in 8 of 50 others, by 0.47 eV on average (23% of those formation energies) and up to 1.0. A state with fewer than two unpaired electrons had our DFT code's light search for lower electronic states, and its standard one lowered none of 180 such states. In 139 defects, VASP's r²SCAN levels on the same structures differed by 0.02 eV on average (0.8% of the first layer's HSE06 gap). In 73 cases drawn at random, a wider search from another seed found a passivated form over 0.1 eV lower in r²SCAN for 21, by up to 3.44 eV (74% of its binding energy). In 69 cases, VASP's r²SCAN binding energy on the same structures differed by 0.03 eV on average (0.5%).", "notes": ["The stack was built round an H atom at this site, so a larger passivant may have less room than one that was there as the insulator grew.", "In each charge the search preferred forms in which the passivant stays as a cap on that atom. One with other bonds can be lower.", "The lone interstitial: In HSE06's charge +1 it brings the new bonds Si41–F235 and Si50–F235. In HSE06's charge −1 it brings the new bond Si26–F235.", "Bare: In r²SCAN charge −1 lies 1.27 eV lower, by its relaxation alone, once the defect has moved to a site nearby, which isn't counted here.", "Bare: At a level outside the gap of Si, one of the two charges would in time give its carrier to those bands. It stays at the defect here, since this thin cell's gap is wider or its own atoms hold it.", "With the passivant: No other charge was run, as no form had an orbital at the defect that could take one in that range. This cell can't show a shallow level.", "The interstitial F that some binding energies count from isn't at the named place in every charge. In HSE06 its charge −1 lies 5.7 Å into the Si."], "conventions": "Edges, levels and orbitals count from each functional's own valence edge of Si, where that layer comes nearest to the bare defect, though a lone interstitial inside that layer counts from the edge at its own place. A built-in field makes that edge vary with depth, which moves any energy that changes the charge. A binding energy is what it takes to remove the passivant, and a reaction energy is negative where passivation gives energy off. An energy at an edge or at mid-gap has the Fermi level there in Si, and each defect in its lowest held charge. Atoms keep their numbers in the clean stack, added ones follow those, and z runs across the layers. Each near atom is at its periodic image nearest the defect, so a bond may cross the cell's edge. An IAO charge is an atom's charge in our DFT code's intrinsic atomic orbitals.", "band_edges_eV": {"HSE06": {"Si": {"valence": 0.0, "conduction": 1.13}, "amorphous HfSiO₄": {"valence": -3.33, "conduction": 2.57}}, "HISS": {"Si": {"valence": 0.0, "conduction": 1.41}, "amorphous HfSiO₄": {"valence": -3.78, "conduction": 2.96}}, "TASK": {"Si": {"valence": 0.0, "conduction": 1.0}, "amorphous HfSiO₄": {"valence": -3.08, "conduction": 2.63}}, "r²SCAN": {"Si": {"valence": 0.0, "conduction": 0.76}, "amorphous HfSiO₄": {"valence": -2.79, "conduction": 1.96}}, "G₀W₀ from HSE06, in the bulk crystal, on HSE06's scale, with no like correction to the defect's levels": {"known_error": "G₀W₀'s edges aren't shown to be better than the hybrids'. It has no vertex terms or vibrations, its gap of Si is 1.41 eV, or 26% over the 1.12 measured at room temperature, and a start from r²SCAN made seven crystals' gaps 6 to 15% narrower.", "Si": {"valence": -0.55, "conduction": 0.86}}}, "binding_energy_eV": {"against a free F atom": {"with both in charge 0": {"HSE06": 5.96, "HISS": 6.11, "r²SCAN": 6.1}, "at the valence edge": {"HSE06": 5.59, "HISS": 5.63, "r²SCAN": 6.01}, "at mid-gap": {"HSE06": 5.96, "HISS": 6.11, "r²SCAN": 6.1}, "at the conduction edge": {"HSE06": 5.96, "HISS": 6.11, "r²SCAN": 6.1}}, "against interstitial F, as found at one place 8.0 Å into the Si": {"at the valence edge, where HSE06 gives that the charge +1": {"HSE06": 2.42, "r²SCAN": 2.86}, "at mid-gap, where HSE06 gives that the charge +1": {"HSE06": 3.35, "r²SCAN": 3.33}, "at the conduction edge, where HSE06 gives that the charge −1": {"HSE06": 3.34, "r²SCAN": 3.37}}}, "reaction_energy_at_mid-gap_eV": {"exchanging atoms with F₂ molecules": {"HSE06": -5.18, "HISS": -5.47, "r²SCAN": -5.24}, "from HF, giving off 1/2 H₂": {"HSE06": -2.27, "HISS": -2.42, "r²SCAN": -2.43}}, "effect on the gap of Si": {"bare, it has a deep level in the gap; with the passivant, it is neutral across the gap": ["HSE06", "HISS", "r²SCAN"]}, "lowest_held_charges_as_the_Fermi_level_rises_through_that_gap": {"bare": {"HSE06": ["+1", "0"], "HISS": ["+1", "0"], "TASK": ["+1", "0"], "r²SCAN": ["+1", "0"]}, "passivated": {"HSE06": ["0"], "HISS": ["0"], "r²SCAN": ["0"]}}, "charge_transition_levels_eV": {"bare": {"+1/0": {"HSE06": 0.37, "HISS": 0.48, "TASK": 0.12, "r²SCAN": 0.09}, "0/−1": {"HSE06": 1.14, "HISS": 1.45, "TASK": 1.12, "r²SCAN": 0.89}}, "passivated": "No deep level was found."}, "agreement_of_the_functionals": {"spread_of_the_binding_energy_at_mid-gap": "0.15 eV, or 3% of HSE06's binding energy", "all_give_the_reaction_with_the_elements_one_sign": true, "all_give_one_effect_on_the_gap": true}, "bare_at_mid-gap_in_HSE06": [{"charge": "0", "net_spin_moment_mu_B": 1, "atoms": [{"atom": "Si2", "bonds_angstrom": {"O117": 1.652, "Si9": 2.321, "Si10": 2.326}, "bond_angles_degrees": [105.7, 106.3, 115.7], "iao_charge": 0.51, "iao_charge_in_the_clean_stack": 0.67}], "largest_move_of_a_host_atom_angstrom": {"within 5 Å": 0.26, "beyond": 0.12}, "hirshfeld_spins": {"Si2": 0.55}, "hyperfine_couplings_MHz": [{"atom": "Si2", "isotope": "Si-29", "isotropic": -427.2, "principal_values": [-559.9, -362.3, -359.4]}, {"atom": "Si10", "isotope": "Si-29", "isotropic": -40.1, "principal_values": [-53.1, -34.9, -32.3]}, {"atom": "Si9", "isotope": "Si-29", "isotropic": -35.3, "principal_values": [-48.6, -29.6, -27.7]}, {"atom": "O117", "isotope": "O-17", "isotropic": -30.6, "principal_values": [-44.6, -24.0, -23.3]}], "localised_orbitals": [{"eV": -0.06, "spin": "up", "filling": 1.0, "share_on_the_near_atoms": 0.77, "largest_shares": {"Si2": 0.39, "Si9": 0.08, "Si10": 0.07}}], "included_correction_for_periodic_images_eV": 0.0}], "passivated_in_HSE06": [{"charge": "0", "net_spin_moment_mu_B": 0, "atoms": [{"atom": "F235", "bonds_angstrom": {"Si2": 1.601}, "iao_charge": -0.54}, {"atom": "Si2", "bonds_angstrom": {"F235": 1.601, "O117": 1.63, "Si10": 2.308, "Si9": 2.31}, "bond_angles_degrees": [104.7, 106.7, 106.7, 108.5, 110.6, 119.1], "iao_charge": 1.11, "iao_charge_in_the_clean_stack": 0.67}], "new_bonds_angstrom": {"Si2–F235": 1.6}, "largest_move_of_a_host_atom_angstrom": {"within 5 Å": 0.22, "beyond": 0.08}, "included_correction_for_periodic_images_eV": 0.0, "near_atoms_angstrom": {"Si2": [-0.4, 0.37, 0.59], "F235": [0.4, -0.37, -0.59], "O117": [-1.46, 1.38, -0.13], "Si10": [1.19, 1.64, 1.68], "Si9": [-1.64, -1.15, 1.8], "O210": [0.24, -2.08, -2.49], "O148": [1.03, 0.67, -3.11], "Si3": [-2.42, 2.67, 0.2], "Si228": [0.95, -0.94, -3.43], "O119": [-2.38, -2.69, -0.88], "Si21": [2.53, 0.14, 2.89], "Si7": [2.15, 3.23, 0.16], "Si1": [-3.2, -2.21, 0.42], "Si18": [-0.2, -2.56, 2.97], "Si17": [-2.99, 0.3, 3.03], "Si20": [-0.17, 2.9, 3.14], "Hf230": [-1.22, -3.43, -2.23], "O123": [2.46, -3.24, -1.37], "Si5": [2.94, -3.19, 0.17]}}], "run_times": ["r²SCAN relaxation in our DFT code, 32 runs (233 to 235 atoms): 97 to 1,046 s each on 16 vCPUs (AMD EPYC, AMD EPYC 9755, Intel Xeon, Intel Xeon 6975P-C).", "search of the defect's forms with the learned potential PET-MAD, 5 runs (233 to 235 atoms): 333 to 411 s each on 16 vCPUs (AMD EPYC).", "r²SCAN single point with a search for lower states in our DFT code, 7 runs (233 to 235 atoms): 191 to 677 s each on 16 vCPUs (AMD EPYC, Intel Xeon, Intel Xeon 6975P-C, Intel Xeon Platinum 8488C).", "r²SCAN rough single points on the proposed forms in our DFT code, 6 runs (233 to 235 atoms): 105 to 223 s each on 16 vCPUs (AMD EPYC, AMD EPYC 9755, Intel Xeon, Intel Xeon 6975P-C).", "HSE06 relaxation in our DFT code, 6 runs (234 to 235 atoms): 381 to 2,429 s each on 16 vCPUs (AMD EPYC, AMD EPYC 9755, Intel Xeon 6975P-C, Intel Xeon Platinum 8488C).", "HSE06 single point with a search for lower states in our DFT code, 4 runs (233 to 234 atoms): 40 to 49 s each on one H200.", "HSE06 relaxation in our DFT code, 3 runs (233 atoms): 18 to 22 s each on one H200.", "HISS single point with a search for lower states in our DFT code, 3 runs (233 atoms): 57 to 66 s each on one H200.", "HISS single point with a search for lower states in our DFT code (234 atoms): 94 s on one H100.", "TASK single point with a search for lower states in our DFT code, 4 runs (233 to 234 atoms): 207 to 873 s each on 16 vCPUs (AMD EPYC, Intel Xeon).", "relaxations with a learned potential, and not DFT, 6 runs (234 to 235 atoms): 6 to 11 s each on one shared H100.", "HSE06 single point with a search for lower states in our DFT code, 4 runs (234 to 235 atoms): 935 to 1,667 s each on 32 vCPUs (AMD EPYC, AMD EPYC 9755, Intel Xeon).", "HISS single point with a search for lower states in our DFT code (234 atoms): 1,402 s on 32 vCPUs (Intel Xeon)."]}